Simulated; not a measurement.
{"formula": "RbNb2PSe10", "space_group": "Pc", "property": "Bader charges", "method": {"name": "r²SCAN+rVV10, with Bader's analysis of the density", "program": "our DFT code", "known_error": "In our tests on over 100 crystals, our DFT code's and VASP's mean charges of an element differed by 0.01 e in the median, and by about 0.3 e at most, in perchlorates, where our DFT code's match a calculation with all the electrons."}, "notes": ["Sites are numbered by element in the order of the structure's list, and are given only where an element's atoms differ by 0.05 e or more.", "A Bader charge is not an oxidation state: in a salt it's usually smaller, and in an alloy it also counts how the atoms share the space.", "Our own script averages the atoms' charges, and gives any maximum of the density on a bond between two like atoms of a non-metal or metalloid to those atoms.", "The remaining notes are on the crystal's structure and ground state.", "The gap in r²SCAN+rVV10 is typically 20 to 30% too narrow, by our tests."], "values": {"mean_charges_e": {"Rb": 0.84, "Nb": 1.52, "P": 0.52, "Se": -0.44}, "charges_of_unlike_sites_e": {"Se1": -0.35, "Se2": -0.33, "Se3": -0.47, "Se4": -0.51, "Se5": -0.36, "Se6": -0.55, "Se7": -0.41, "Se8": -0.53, "Se9": -0.38, "Se10": -0.5}, "mean_basin_volumes_Å3": {"Rb": 29.9, "Nb": 13.3, "P": 14.5, "Se": 30.4}}, "structure": {"cell": {"a": 7.362, "b": 7.817, "c": 13.591, "beta": 106.35}, "sites": [["Rb", "2a", 0, 0.0159, 0], ["Nb", "2a", 0.4416, 0.4367, 0.2689], ["Nb", "2a", 0.4509, 0.4426, 0.9757], ["P", "2a", 0.5949, 0.0901, 0.1479], ["Se", "2a", 0.1828, 0.3579, 0.3588], ["Se", "2a", 0.1836, 0.3598, 0.8105], ["Se", "2a", 0.1858, 0.4416, 0.0834], ["Se", "2a", 0.384, 0.0955, 0.236], ["Se", "2a", 0.399, 0.3299, 0.6164], ["Se", "2a", 0.4612, 0.0848, 0.9795], ["Se", "2a", 0.6983, 0.3418, 0.4427], ["Se", "2a", 0.7073, 0.3578, 0.164], ["Se", "2a", 0.7199, 0.3827, 0.8832], ["Se", "2a", 0.8049, 0.1053, 0.7009]], "relaxed_in": "r²SCAN+rVV10", "starting_structure": "a measured one from the Crystallography Open Database"}, "ground_state": {"method": "r²SCAN+rVV10", "program": "our DFT code", "energy_above_hull_meV_per_atom": 2, "magnetic_order": "none"}, "run_times": {"this_property": ["Our DFT code, r²SCAN+rVV10 single point with Bader charges (28 atoms, 60 k-points): 57 s on 16 vCPUs (AMD EPYC)."]}}